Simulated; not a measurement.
{"title": "Dissociative adsorption, on bare rutile SnO₂(110): HfCl₄ dissociates at its bond to Cl", "sort": "dissociative adsorption", "process": "Steps of this sort occur in chemical vapour and atomic layer deposition. These molecules and this surface are one of many combinations that were calculated for comparison, and need not be a working process.", "equation": "HfCl₄ → HfCl₃* + Cl*", "notation": "A star marks what is bound to the surface.", "surface": "bare rutile SnO₂(110)", "molecules": ["HfCl₄, hafnium tetrachloride"], "series": [{"series": "on several surfaces: HfCl₄ dissociates at its bond to Cl", "what_changes": "the surface", "here": "bare rutile SnO₂(110)"}, {"series": "on bare rutile SnO₂(110): MCl₄ dissociates at its bond to Cl", "what_changes": "the central atom M", "here": "Hf"}, {"series": "on bare rutile SnO₂(110): HfL₄ dissociates at its bond to L", "what_changes": "the ligand L", "here": "Cl"}], "method": {"slab": "The slab was cut from the bulk crystal, with 4 trilayers, of which the lowest 2 are held. Its back is bare and relaxed. The cell has r²SCAN+rVV10's own lattice constants. Binding on this face changes with the number of layers. On the bare slab, split water is bound about 0.1 eV (6%) more weakly than with five or six. For this record DFT relaxed all but the 72 held atoms of the slab's 144 (Sn₄₈O₉₆), in a periodic cell of 11.71 by 11.71 Å at 70° (1.29 nm²) that is 30 Å high.", "dft": "Plane-wave PAW DFT in our DFT code, with a cutoff of 540 eV (around which the plane waves fade out), the Γ point alone, Gaussian smearing of 0.01 eV and a dipole correction. Each gas is one molecule in a box, at the same cutoff. Structures were converged on r²SCAN+rVV10's own forces, to 0.03 eV/Å unless a doubt says otherwise, by our optimiser, in which a learned potential only chooses the next point. Each energy is then a single point with a search for lower electronic states, magnetic ones included. The values in HSE06-D3(BJ), rev-vdW-DF2 and RPBE are such single points on r²SCAN+rVV10's structures, and not those methods' own minima or saddles. RPBE has no dispersion term, so can put a state that dispersion binds, as it does a large adsorbed molecule, far too high.", "search": "Paths were searched with the potential PET-MAD (PET-MAD-S 1.6, learned from r²SCAN without spin), with D3(BJ) added. From 4 choices of reacting atoms it relaxed 219 poses with the bonds half made, tried to climb from 33 of them to saddles, and drove the bonds from 20 other starts, and found 32 paths, repeats included. The choices were of these sorts: with the molecule's Hf brought to an O atom bonded to two Sn, and its Cl to a Sn atom bonded to five O; with the molecule's Hf brought to an O atom bonded to three Sn, and its Cl to a Sn atom bonded to five O, across the bond between those. A second learned potential made 138 further searches for saddles and relaxed 200 poses of the adsorbed gas. 3 of the lowest paths were then tried in DFT. The record gives one that runs downhill from the gas if there is one, and otherwise the lowest, preferring those without side reactions. Each saddle has a negative curvature in DFT, and was followed down on both sides. A lower path, or another reaction altogether, may exist. Any barrier between the gas and the path's start wasn't searched for in DFT.", "zero_point_terms": "They are harmonic, from the vibrations of 14 atoms at and around the reacting bonds, with all the others held. Each is for r²SCAN+rVV10's own states, and needn't suit a method whose value is between others.", "warnings": "The optimiser's points go through the program's interface for dynamics, which can warn of a trajectory's energy whenever the search jumps to an unrelated structure. A real change of electronic state at a given structure shows against its single point, and is then listed as a doubt."}, "known_errors": ["This sort of step missed our check against measurements. Against 2 measured activation energies of water's and methanol's sticking on Si(001), with zero-point terms added, r²SCAN+rVV10 was off by 0.45 eV on average (123% of their mean size), and too low in each. On the same structures the error was 0.27 eV (74%) in HSE06-D3(BJ), 0.33 eV (92%) in rev-vdW-DF2, 0.15 eV (40%) in RPBE. An apparent activation energy of sticking is only a rough measure of the saddle's energy from the gas. No precursor was checked.", "In 97 random steps of this kind, searched with one potential, a second search with twice the tries found a path more than 0.1 eV lower, or one with no barrier, in 16, where barriers averaged 0.9 eV. Three slower ones hadn't ended, and neither search can find a mechanism that wasn't among its routes.", "On our structures, mostly of non-metals, VASP's single points repeated 133 of r²SCAN+rVV10's barriers to 0.008 eV on average (1% of their mean size), and 159 reaction energies to 0.012 eV (1%). A finer k-mesh moved such values by under 0.01 eV on average (under 1%), and by 0.17 eV at most.", "Energies are electronic ones, extrapolated to no smearing, with no zero-point, thermal or entropy terms and no spin–orbit coupling. They hold for this slab and coverage, and the slab's size wasn't varied for this case."], "doubts": ["Some of these results are doubtful; see the notes after them."], "reacting_bonds": {"site_and_mechanism": "with the molecule's Hf brought to an O atom bonded to two Sn, and its Cl to a Sn atom bonded to five O", "bonds_to_form": ["Hf145–O143", "Cl146–Sn116"], "bonds_to_break": ["Hf145–Cl146"]}, "outcome": "One saddle was found on the path.", "values": [{"quantity": "barrier", "definition": "The energy of the saddle less that of the path's start.", "eV": {"r²SCAN+rVV10": 0.51, "HSE06-D3(BJ)": 0.5, "rev-vdW-DF2": 0.39, "RPBE": 0.11}, "agreement": "The slab's 3 methods with dispersion span 0.12 eV, or 24% of r²SCAN+rVV10's value.", "zero_point_term_to_add_eV": {"r²SCAN+rVV10": -0.02}}, {"quantity": "saddle's energy from the gas", "definition": "The energy of the saddle less that of the reactants apart. It's negative where the saddle lies below the gas's level.", "eV": {"r²SCAN+rVV10": -2.76, "HSE06-D3(BJ)": -2.95, "rev-vdW-DF2": -2.26, "RPBE": -0.86}, "agreement": "The slab's 3 methods with dispersion agree on the sign, and span 0.69 eV, or 25% of r²SCAN+rVV10's value. RPBE, without dispersion, has the same sign as r²SCAN+rVV10.", "zero_point_term_to_add_eV": {"r²SCAN+rVV10": 0.02}}, {"quantity": "reverse barrier", "definition": "The energy of the saddle less that of the path's end.", "eV": {"r²SCAN+rVV10": 1.47, "HSE06-D3(BJ)": 1.48, "rev-vdW-DF2": 1.22, "RPBE": 0.77}, "agreement": "The slab's 3 methods with dispersion span 0.26 eV, or 18% of r²SCAN+rVV10's value.", "zero_point_term_to_add_eV": {"r²SCAN+rVV10": -0.02}}, {"quantity": "adsorption energy", "definition": "The energy of the path's start less that of the reactants apart. It's negative where the gas binds, before it reacts. Only places near the reacting sites were searched.", "eV": {"r²SCAN+rVV10": -3.27, "HSE06-D3(BJ)": -3.45, "rev-vdW-DF2": -2.66, "RPBE": -0.97}, "agreement": "The slab's 3 methods with dispersion agree on the sign, and span 0.79 eV, or 24% of r²SCAN+rVV10's value. RPBE, without dispersion, has the same sign as r²SCAN+rVV10.", "zero_point_term_to_add_eV": {"r²SCAN+rVV10": 0.04}}, {"quantity": "reaction energy", "definition": "The energy of the path's end less that of the reactants apart. It's negative where the step releases energy. The product is the minimum in which this path ends, and may not be the lowest.", "eV": {"r²SCAN+rVV10": -4.23, "HSE06-D3(BJ)": -4.44, "rev-vdW-DF2": -3.48, "RPBE": -1.63}, "agreement": "The slab's 3 methods with dispersion agree on the sign, and span 0.96 eV, or 23% of r²SCAN+rVV10's value. RPBE, without dispersion, has the same sign as r²SCAN+rVV10.", "zero_point_term_to_add_eV": {"r²SCAN+rVV10": 0.04}}], "rate_constants": {"about": "log₁₀ of rates in s⁻¹ over one saddle at one site, by harmonic transition-state theory. Each takes its method's energies, and r²SCAN+rVV10's quantum vibrations of the atoms that the zero-point terms cover, with those under 50 cm⁻¹ raised to that. The spread is that of the methods with dispersion. It isn't the whole error, since tunnelling, other paths, anharmonic motion and the other atoms' entropy are left out. None is given where a barrier is too low for the theory, or from a molecule that the method binds by under 3kT. They haven't been checked against measurements, and aren't rates of growth or etching.", "tables": [{"of": "From the path's start over the saddle. The molecule can desorb instead, so this doesn't rank gases by how readily they react.", "rates": [{"celsius": 100, "log10_per_second": {"r²SCAN+rVV10": 6.5, "HSE06-D3(BJ)": 6.6, "rev-vdW-DF2": 8.1, "RPBE": 11.9}, "spread_in_decades": 1.6}, {"celsius": 200, "log10_per_second": {"r²SCAN+rVV10": 7.9, "HSE06-D3(BJ)": 8.0, "rev-vdW-DF2": 9.2, "RPBE": null}, "spread_in_decades": 1.3}, {"celsius": 300, "log10_per_second": {"r²SCAN+rVV10": 8.9, "HSE06-D3(BJ)": 9.0, "rev-vdW-DF2": 9.9, "RPBE": null}, "spread_in_decades": 1.0}, {"celsius": 400, "log10_per_second": {"r²SCAN+rVV10": 9.5, "HSE06-D3(BJ)": 9.6, "rev-vdW-DF2": 10.4, "RPBE": null}, "spread_in_decades": 0.9}]}, {"of": "Backwards from the path's end over the saddle.", "rates": [{"celsius": 100, "log10_per_second": {"r²SCAN+rVV10": -6.5, "HSE06-D3(BJ)": -6.6, "rev-vdW-DF2": -3.1, "RPBE": 3.0}, "spread_in_decades": 3.5}, {"celsius": 200, "log10_per_second": {"r²SCAN+rVV10": -2.3, "HSE06-D3(BJ)": -2.4, "rev-vdW-DF2": 0.4, "RPBE": 5.2}, "spread_in_decades": 2.8}, {"celsius": 300, "log10_per_second": {"r²SCAN+rVV10": 0.4, "HSE06-D3(BJ)": 0.4, "rev-vdW-DF2": 2.7, "RPBE": 6.7}, "spread_in_decades": 2.3}, {"celsius": 400, "log10_per_second": {"r²SCAN+rVV10": 2.4, "HSE06-D3(BJ)": 2.3, "rev-vdW-DF2": 4.3, "RPBE": 7.7}, "spread_in_decades": 2.0}]}]}, "notes": ["A separate search over sites and conformers found no product of this equation alone that lies more than 0.05 eV below this path's.", "The first search's path had its top at -2.76 eV from the reactants apart in r²SCAN+rVV10, and a saddle at which none of the step's bonds was clearly changing. So the search was repeated from another seed. That gave a path whose saddles and end reach -2.76 eV, and whose last energy, with any further reactions, is -4.23 eV. It was less sound or not clearly better, so this record gives the first. The first's last energy is -4.23 eV."], "states": {"about": "All of these are r²SCAN+rVV10's, unless a key names another method. An atom's number is its place in the cell, and a bonded neighbour is any atom within about 1.3 times the sum of the covalent radii, which at a saddle can be a mere contact. Energies count from the surface before the step, with any arriving gas far away. An imaginary wavenumber is from DFT's curvature along a direction that the optimiser's model gave, so its size is a lower limit. A slab's gap and edges are those of the whole thin slab at its k-points, surface states and underside included, so they aren't the material's own. Where a molecule has no bound empty level, its LUMO is a state of its box. The dipole is the whole cell's, and is positive where its positive end is on top.", "in_order": [{"state": "the surface before the step", "is": "a minimum", "bonded_neighbours_Å": {"Sn116": "O104 1.98, O127 2.05, O128 2.05, O134 2.05, O133 2.05", "O143": "Sn124 1.98, Sn125 1.98"}, "bader_charges_e": {"Sn116": 2.53, "O143": -1.22}, "gap_eV": {"r²SCAN+rVV10": 1.44, "HSE06-D3(BJ)": 2.43}, "band_edges_from_the_vacuum_eV": {"r²SCAN+rVV10": {"highest_filled": -7.84, "lowest_empty": -6.4}, "HSE06-D3(BJ)": {"highest_filled": -8.65, "lowest_empty": -6.22}}, "dipole_e_Å": -0.02}, {"state": "the arriving gas", "is": "a molecule of HfCl₄", "lengths_Å": {"Hf145–Cl146": 2.3}, "bonded_neighbours_Å": {"Hf145": "Cl147 2.30, Cl146 2.30, Cl148 2.30, Cl149 2.30", "Cl146": "Hf145 2.30"}, "bader_charges_e": {"Hf145": 2.39, "Cl146": -0.6}, "homo_lumo_gap_eV": {"r²SCAN+rVV10": 5.88, "HSE06-D3(BJ)": 6.82}}, {"state": "the path's start", "is": "a minimum", "energy_eV": -3.27, "lengths_Å": {"Hf145–O143": 2.08, "Cl146–Sn116": 2.47, "Hf145–Cl146": 2.73}, "bonded_neighbours_Å": {"Sn116": "O134 2.05, O104 2.07, O133 2.08, O127 2.08, O128 2.08, Cl146 2.47", "O143": "Hf145 2.08, Sn125 2.09, Sn124 2.12", "Hf145": "O143 2.08, O144 2.08, Cl149 2.34, Cl148 2.38, Cl147 2.73, Cl146 2.73", "Cl146": "Sn116 2.47, Hf145 2.73"}, "bader_charges_e": {"Sn116": 2.53, "O143": -1.31, "Hf145": 2.55, "Cl146": -0.61, "sum over the atoms from the gas": 0.1}, "gap_eV": {"r²SCAN+rVV10": 1.14, "HSE06-D3(BJ)": 1.91}, "dipole_e_Å": -0.45, "other_bonds_since_the_reactants": "Sn117–Cl147 and O144–Hf145 formed"}, {"state": "the saddle", "is": "a saddle", "energy_eV": -2.76, "lengths_Å": {"Hf145–O143": 2.07, "Cl146–Sn116": 2.37, "Hf145–Cl146": 3.24}, "angles_deg": {"Cl146–Hf145–O143": 72, "Hf145–Cl146–Sn116": 104}, "imaginary_wavenumber_per_cm": 29, "bonded_neighbours_Å": {"Sn116": "O134 2.08, O133 2.08, O127 2.09, O104 2.10, O128 2.10, Cl146 2.37", "O143": "Hf145 2.07, Sn125 2.08, Sn124 2.14", "Hf145": "O143 2.07, O144 2.23, Cl149 2.32, Cl148 2.37, Cl147 2.39", "Cl146": "Sn116 2.37"}, "bader_charges_e": {"Sn116": 2.52, "O143": -1.32, "Hf145": 2.54, "Cl146": -0.59, "sum over the atoms from the gas": 0.06}, "gap_eV": {"r²SCAN+rVV10": 1.21, "HSE06-D3(BJ)": 1.97}, "dipole_e_Å": -0.56, "other_bonds_since_the_reactants": "O144–Hf145 formed"}, {"state": "the path's end", "is": "a minimum", "energy_eV": -4.23, "lengths_Å": {"Hf145–O143": 2.03, "Cl146–Sn116": 2.36, "Hf145–Cl146": 4.7}, "bonded_neighbours_Å": {"Sn116": "O133 2.06, O134 2.07, O127 2.09, O128 2.11, O104 2.12, Cl146 2.36", "O143": "Hf145 2.03, Sn125 2.11, Sn124 2.18", "Hf145": "O143 2.03, O144 2.04, O137 2.41, Cl147 2.30, Cl149 2.54, Cl148 2.54", "Cl146": "Sn116 2.36"}, "bader_charges_e": {"Sn116": 2.52, "O143": -1.29, "Hf145": 2.56, "Cl146": -0.59, "sum over the atoms from the gas": 0.15}, "gap_eV": {"r²SCAN+rVV10": 1.4, "HSE06-D3(BJ)": 2.34}, "dipole_e_Å": -0.12, "other_bonds_since_the_reactants": "Sn119–Cl149, Sn120–Cl148, O137–Hf145 and O144–Hf145 formed"}]}, "structures": {"about": "Positions in Å of the reacting groups and the atoms that hold them, with the vacuum along +z. The slab is periodic in its plane, so two bonded atoms may be printed a cell apart. The minima and saddles are r²SCAN+rVV10's.", "the path's start": "O104 12.39 4.56 15.41; Sn116 12.38 4.60 17.48; Sn117 15.02 6.45 17.48; Sn119 8.54 10.11 17.32; Sn120 11.16 11.94 17.32; Sn124 9.16 6.38 17.70; Sn125 11.77 8.28 17.30; O127 10.31 4.70 17.42; O128 12.95 6.59 17.36; O133 11.76 2.62 17.60; O134 14.42 4.49 17.51; O137 10.60 9.96 17.50; O143 10.71 7.30 18.81; O144 13.06 8.93 18.81; Hf145 12.25 7.59 20.18; Cl146 12.15 4.87 19.92; Cl147 14.84 6.76 19.92; Cl148 10.98 9.43 20.98; Cl149 12.67 6.98 22.41", "the saddle": "O104 12.40 4.57 15.42; Sn116 12.40 4.59 17.52; Sn117 15.03 6.43 17.33; Sn119 8.54 10.10 17.32; Sn120 11.17 11.92 17.33; Sn124 9.17 6.39 17.72; Sn125 11.80 8.27 17.32; O127 10.31 4.71 17.46; O128 13.00 6.59 17.36; O133 11.77 2.61 17.52; O134 14.48 4.50 17.52; O137 10.59 9.95 17.44; O143 10.69 7.40 18.85; O144 12.97 9.04 18.78; Hf145 11.92 7.95 20.41; Cl146 12.29 4.77 19.88; Cl147 14.19 7.42 20.94; Cl148 11.12 10.12 20.91; Cl149 10.82 6.93 22.19", "the path's end": "O104 12.40 4.58 15.43; Sn116 12.42 4.56 17.55; Sn117 15.06 6.39 17.28; Sn119 8.52 10.09 17.44; Sn120 11.19 11.95 17.43; Sn124 9.12 6.40 17.68; Sn125 11.85 8.17 17.27; O127 10.34 4.74 17.51; O128 13.04 6.57 17.43; O133 11.77 2.60 17.51; O134 14.49 4.48 17.49; O137 10.63 9.91 17.60; O143 10.56 7.57 18.83; O144 12.85 9.17 18.84; Hf145 11.10 9.23 19.87; Cl146 12.41 4.73 19.90; Cl147 11.50 8.64 22.06; Cl148 11.37 11.76 19.98; Cl149 8.63 9.85 19.98"}, "notes_on_the_results": {"doubts": ["At the saddle none of the step's own bonds is clearly forming or breaking: each is either well beyond a bond's length or little changed by the unstable mode, in which Cl147 moves most. So it's either a very loose saddle or that of another motion on the way, such as a group's turning. Values that rest on it are this path's, and a better path may lie lower."]}, "run_times": ["search for the step's paths with the learned potential PET-MAD and D3(BJ), 2 runs (149 atoms): 3,347 to 5,232 s each on 16 vCPUs (AMD EPYC, Intel Xeon).", "first guesses at the step's saddles with the learned potential PET-MAD and D3(BJ), 2 runs (149 atoms): 386 to 393 s each on 16 vCPUs (AMD EPYC).", "searches for saddles and their ends with a learned potential, and not DFT, 6 runs (149 atoms): 11 to 44 s each on one shared H100.", "turning groups about their bonds, with no energies, 2 runs: 2 to 3 s each on 4 vCPUs (AMD EPYC).", "relaxations with a learned potential, and not DFT, 3 runs (149 atoms): 22 to 54 s each on one shared H100.", "checks of the proposed structures with the learned potential PET-MAD and D3(BJ), 3 runs (149 atoms): 16 to 1,019 s each on 8 vCPUs (AMD EPYC, Intel Xeon).", "r²SCAN+rVV10 relaxation in our DFT code, with the learned potential PET-MAD choosing the steps, 7 runs (144 to 149 atoms): 47 to 575 s each on 16 vCPUs (AMD EPYC, Intel Xeon).", "r²SCAN+rVV10 single point in our DFT code, with a search for lower electronic states, 13 runs (144 to 149 atoms): 78 to 328 s each on 16 vCPUs (AMD EPYC, Intel Xeon).", "r²SCAN+rVV10 relaxation of a molecule in our DFT code, with the learned potential PET-MAD choosing the steps (5 atoms): 17 s on 8 vCPUs (AMD EPYC).", "r²SCAN+rVV10 single point of a molecule in our DFT code, with a search for lower electronic states (5 atoms): 31 s on 8 vCPUs (AMD EPYC).", "r²SCAN+rVV10 search for saddles and their ends in our DFT code, with the learned potential PET-MAD choosing the steps, 2 runs (149 atoms): 1,313 to 1,379 s each on 16 vCPUs (Intel Xeon).", "search for the lowest product with the learned potential PET-MAD and D3(BJ) (149 atoms): 655 s on 16 vCPUs (AMD EPYC).", "rev-vdW-DF2 single point of a molecule in our DFT code, with a search for lower electronic states (5 atoms): 22 s on 8 vCPUs (AMD EPYC).", "RPBE single point of a molecule in our DFT code, with a search for lower electronic states (5 atoms): 8 s on 8 vCPUs (AMD EPYC).", "HSE06-D3(BJ) single point of a molecule in our DFT code, with a search for lower electronic states (5 atoms): 24 s on 8 vCPUs (AMD EPYC).", "rev-vdW-DF2 single point in our DFT code, with a search for lower electronic states (144 atoms): 65 s on 16 vCPUs (AMD EPYC).", "RPBE single point in our DFT code, with a search for lower electronic states (144 atoms): 36 s on 16 vCPUs (AMD EPYC).", "HSE06-D3(BJ) single point in our DFT code, with a search for lower electronic states (144 atoms): 14 s on one H200.", "rev-vdW-DF2 single points on 3 structures in our DFT code, with a search for lower electronic states, 2 runs (149 atoms): 164 to 583 s each on 16 vCPUs (AMD EPYC, AMD EPYC 9755).", "RPBE single points on 3 structures in our DFT code, with a search for lower electronic states, 2 runs (149 atoms): 133 to 291 s each on 16 vCPUs (AMD EPYC, Intel Xeon).", "HSE06-D3(BJ) single points on 3 structures in our DFT code, with a search for lower electronic states (149 atoms): 44 s on one H200.", "r²SCAN+rVV10 force constants by finite differences in our DFT code, 7 runs (144 to 149 atoms): 828 to 1,207 s each on 16 vCPUs (AMD EPYC, Intel Xeon).", "r²SCAN+rVV10 force constants by finite differences in our DFT code (5 atoms): 82 s on 8 vCPUs (AMD EPYC).", "HSE06-D3(BJ) single points on 3 structures in our DFT code, with a search for lower electronic states (149 atoms): 2,655 s on 16 vCPUs (Intel Xeon Platinum 8488C)."]}